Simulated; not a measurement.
{"formula": "Ca(BF4)2", "space_group": "C2/m", "property": "Seebeck coefficient against doping and temperature", "of": {"carriers": "electrons"}, "method": {"name": "Boltzmann equation at a constant relaxation time, on r²SCAN's bands with spin–orbit coupling", "program": "The DFT code and BoltzTraP2 26.3.1", "known_error": "In our only tests with gaps over 1 eV in r²SCAN, on three oxides and TiCoSb, whose gaps reach 2.2 eV, it fell short of all 14 measured coefficients, typically by a third."}, "notes": ["BoltzTraP2 interpolated the bands from 124 k-points that symmetry leaves distinct, and misses further points near the edges by about 1 meV.", "Each mass is that of one parabolic band with as many electrons and the same conductivity or Seebeck coefficient.", "The values without an axis are for grains of all orientations side by side. In so low a symmetry the axes are the conductivity's principal ones, which are found anew at each doping and temperature.", "While one sign of carrier conducts, the coefficient depends on how the relaxation time changes with energy, and not on its length. The second set of values has scattering in proportion to the density of states, which in doped crystals missed measurements by more, nearly always falling short, and sometimes had the wrong sign.", "The highest power factor is sought among the dopings of 10¹⁷ to 10²¹ per cm³ that give the coefficient the carriers' own sign, and leave the Fermi level within 0.5 eV of the gap.", "Doping only moves the Fermi level in the static crystal's bands, which is crude at 10²¹ per cm³. Phonon drag and polarons are left out, and whether the crystal can be so doped or so heated isn't calculated.", "The remaining notes are on the crystal's structure and ground state.", "The gap of a halide in r²SCAN is typically 25 to 35% too narrow, by our tests."], "caution": "The crystal's structure or ground state is in some doubt; see the notes after the results.", "values": {"net_doping_per_cm3": [1e+18, 1e+19, 1e+20, 1e+21], "seebeck_coefficient_microvolt_per_K": {"300 K": [-457, -263, -99, -22], "600 K": [-548, -351, -167, -46], "900 K": [-602, -404, -214, -70]}, "seebeck_coefficient_with_scattering_by_density_of_states_microvolt_per_K": {"300 K": [-406, -216, -66, 5], "600 K": [-495, -299, -120, 5], "900 K": [-545, -347, -158, -4]}, "seebeck_coefficient_by_axis_microvolt_per_K": {"best conducting": {"300 K": [-459, -265, -101, -30], "600 K": [-553, -356, -173, -64], "900 K": [-613, -416, -227, -96]}, "second": {"300 K": [-456, -262, -98, -16], "600 K": [-545, -348, -162, -31], "900 K": [-594, -396, -205, -47]}, "third": {"300 K": [-456, -262, -98, -15], "600 K": [-545, -348, -163, -30], "900 K": [-595, -397, -204, -45]}}, "conductivity_over_relaxation_time_1e18_per_ohm_m_s": {"300 K": [0.036, 0.36, 3.5, 24], "600 K": [0.034, 0.34, 3.3, 23], "900 K": [0.032, 0.32, 3.0, 21]}, "conductivity_over_relaxation_time_by_axis_1e18_per_ohm_m_s": {"best conducting": {"300 K": [0.039, 0.39, 3.8, 33], "600 K": [0.038, 0.38, 3.7, 32], "900 K": [0.037, 0.36, 3.6, 30]}, "second": {"300 K": [0.035, 0.35, 3.3, 20], "600 K": [0.032, 0.32, 3.1, 19], "900 K": [0.029, 0.29, 2.8, 17]}, "third": {"300 K": [0.035, 0.34, 3.3, 20], "600 K": [0.032, 0.32, 3.1, 19], "900 K": [0.029, 0.29, 2.8, 17]}}, "fermi_level_above_the_conduction_band_bottom_eV": {"300 K": [-0.07, -0.01, 0.1, 0.4], "600 K": [-0.2, -0.08, 0.07, 0.39], "900 K": [-0.35, -0.17, 0.03, 0.36]}, "conductivity_mass_in_electron_masses": {"300 K": [0.78, 0.78, 0.81, 1.2], "600 K": [0.82, 0.83, 0.85, 1.2], "900 K": [0.89, 0.89, 0.93, 1.3]}, "seebeck_mass_in_electron_masses": {"300 K": [0.76, 0.76, 0.77, 0.74], "600 K": [0.76, 0.76, 0.77, 0.76], "900 K": [0.77, 0.77, 0.78, 0.8]}, "highest_power_factor_over_relaxation_time_1e10_W_per_m_K2_s": {"300 K": 3.5, "600 K": 9.3, "900 K": 15}, "doping_at_that_power_factor_per_cm3": {"300 K": 5e+19, "600 K": 1e+20, "900 K": 2e+20}, "seebeck_coefficient_at_that_power_factor_microvolt_per_K": {"300 K": -136, "600 K": -142, "900 K": -151}, "gap_of_these_bands_eV": 8.85}, "structure": {"cell": {"a": 9.663, "b": 5.585, "c": 5.239, "beta": 90.28}, "sites": [["Ca", "2a", 0, 0, 0], ["B", "4i", 0.3304, 0, 0.3261], ["F", "4i", 0.1886, 0, 0.2557], ["F", "4i", 0.3454, 0, 0.5837], ["F", "8j", 0.1079, 0.295, 0.7844]], "relaxed_in": "r²SCAN", "starting_structure": "a guess, made by putting other elements into another crystal's structure, and relaxing or resizing it with learned potentials"}, "ground_state": {"method": "r²SCAN", "program": "dft", "energy_above_hull_meV_per_atom": 37, "magnetic_order": "none"}, "notes_on_the_results": {"notes": ["The bands have a gap of 8.85 eV, against a gap of 8.85 eV without spin–orbit coupling.", "Within 0.3 eV of their bottom, the conduction bands have minima at Γ (one valley).", "The remaining notes are on the crystal's structure and ground state.", "The crystal's relaxation moved far from the starting structure.", "The crystal lies 37 meV per atom above another structure of this formula, in space group Pbca."]}, "run_times": {"this_property": ["r²SCAN+SOC single point with band energies, 3 runs (11 atoms, 64 k-points): from 6 s (bands at 5 k-points) to 13 s (bands at 78 k-points) on 16 vCPUs (Intel Xeon), summing to 30 s.", "BoltzTraP2, band interpolation and Boltzmann transport (11 atoms, 13 bands, 124 irreducible k-points): 9 s on 4 vCPUs (AMD EPYC).", "BoltzTraP2, band interpolation and search for valleys (11 atoms, 13 bands, 124 irreducible k-points): 4 s on 4 vCPUs (AMD EPYC).", "Together these used 8.9 vCPU-minutes."]}}